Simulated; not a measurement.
{"material": "amorphous SiO₂/largely crystalline HfO₂ with an oxide layer of 75% Al and 25% Ce", "family": "dipole layers between amorphous silica and largely crystalline hafnia", "design": {"dopant": "Al", "codopant": "Ce", "share": 25}, "added_cations_1e14_per_cm2": {"Al": 5.44, "Ce": 1.81}, "method": "Learned potentials made this structure. NEP89 quenched the two films, and PET-MAD relaxed them, and then, with every mass set to 25 u, melted the middle of the stack at 5000 K, held it at 3200 K for 4.5 ps, cooled it to 1400 K in 9 ps and then to 100 K, and relaxed it. r²SCAN at 500 eV (PAW, Γ point, dipole correction) then relaxed it for up to 12 steps, towards 0.12 eV/Å. Atoms tagged 0 stayed where the potentials put them, and those tagged 2 moved as one body. The undoped stacks' and crystalline oxides' values were calculated beforehand in the DFT code, with the same PAW files. A threshold shift is the vacuum step of a blank, which is the same stack with a layer of HfO₂, less this stack's.", "check_against_measurements": "This method missed its check: for six elements, differences between mean shifts were 0.32 V off, where 0.25 was allowed and predicting no change gives 0.44. That supports a large change's direction, and not its size. The other quantities are unchecked. Measured with Al alone, in other stacks: +40 mV for each 10¹⁴/cm² (Suarez-Segovia et al., IEEE Electron Device Letters), and +0.12 V for 0.56 nm of its oxide (Zheng et al., IEEE Transactions on Electron Devices, 2022). No measured shift was compared for Ce.", "limits": "There is no silicon channel, gate metal or fixed charge, and the layer was put at the interface by hand. The potentials have no explicit long-range electrostatics. PET-MAD's energies favour large dipoles more than r²SCAN's do, so it probably exaggerates differences between layers. The slab's free faces can set its gap. The melt's height is fixed by an assumed volume for each oxide, which the added thickness mostly repeats.", "note": "This is one small glass. Its step scatters from glass to glass by 0.6 to 1.2 V, depending on the layer, so only the mean of many is a prediction. A state's shares are as the DFT code divides it among the atoms, and another division would give other shares.", "zero_of_the_shifts": "The blank only adds HfO₂ to HfO₂, which should shift nothing, yet its vacuum step lies 0.26 ± 0.05 V from that of the stack with no layer, for an unknown cause. So the zero of these shifts is unsure by about that much, and those from the blank were mostly more negative than the measured ones. This layer's mean shift is negative from the blank and positive from the stack with no layer, so the calculation doesn't show which way it moves a threshold.", "threshold_shift_of_all_cells_V": {"mean": -0.021, "standard_error": 0.073, "cells": 122, "mean_from_the_stack_with_no_layer": 0.248}, "r2SCAN": {"vacuum_step_hafnia_less_silica_eV": -0.251, "slab_gap_eV": 0.576, "highest_filled_state_shares": {"O": 0.95, "Si": 0.0, "Hf": 0.05, "Al": 0.0, "Ce": 0.0}, "lowest_empty_state_shares": {"O": 0.05, "Si": 0.0, "Hf": 0.0, "Al": 0.0, "Ce": 0.95}, "threshold_shift_V": -1.293, "largest_force_left_eV_per_angstrom": 0.214, "dopants": {"Al": {"effective_coordination_number": 4.12, "oxygen_bond_angstrom": 1.791, "share_of_its_oxygens_on_Si": 0.62, "share_of_its_oxygens_on_Hf": 0.46}, "Ce": {"effective_coordination_number": 4.2, "oxygen_bond_angstrom": 2.167, "share_of_its_oxygens_on_Si": 0.89, "share_of_its_oxygens_on_Hf": 0.22}}, "Si_O_Si_bridges": 35, "oxygens_on_one_Si": 26, "O_O_bonds": 0}, "structure_from_the_learned_potentials": {"cell_angstrom": [10.5, 10.5, 29.0], "elements": "O Si Si Si O O O Si O O O O O O O Si O O Si Si O O Si O O Si O O Si O Si O Si O Si O O O Si O O O O O Si Si O O O Si O O O O Si O O Si O O O O O Si O Si O Si Si Si O O O O O Hf O Hf O O Hf Hf Hf Hf Hf O O O Hf O O O O Hf O Hf O O O O O O O O O O O O O Hf O Hf Hf O Hf Hf O O O O Hf Hf O O O Hf O O Hf O Hf Hf Hf O O O Hf O O O O Hf O O Al O Al O Al O O O O Al Al O Al O O O O Ce O O Ce", "tags": "111010100110101011000100100011101000011111101111011010101000010100111010111121111111212121222221221212221222122122211111211122211122221122122121111111111111111111111", "positions_angstrom": [[10.41, 8.268, 15.268], [6.181, 10.022, 10.293], [4.9, 8.31, 12.649], [6.634, 8.382, 7.588], [5.649, 3.006, 10.751], [3.826, 2.789, 8.903], [5.455, 9.05, 11.35], [9.465, 2.589, 8.356], [0.504, 2.255, 7.892], [4.386, 9.42, 13.765], [2.011, 5.446, 11.48], [0.215, 10.23, 7.85], [7.454, 0.254, 10.888], [9.564, 5.928, 6.169], [5.102, 0.59, 9.752], [0.152, 10.073, 6.214], [0.686, 6.629, 13.424], [8.427, 6.368, 13.346], [8.408, 1.641, 5.919], [4.251, 2.934, 7.364], [5.741, 6.997, 7.59], [0.298, 2.709, 14.874], [5.97, 5.375, 7.511], [7.142, 5.053, 6.447], [7.28, 4.98, 11.401], [5.689, 0.572, 6.181], [8.088, 7.968, 7.045], [10.138, 7.206, 8.479], [3.835, 7.348, 16.791], [5.797, 7.182, 13.338], [5.992, 4.576, 10.51], [8.391, 1.663, 7.554], [1.968, 0.942, 11.553], [6.766, 9.087, 9.03], [2.854, 0.858, 6.227], [1.548, 0.157, 5.555], [4.211, 0.313, 5.511], [1.404, 0.775, 10.037], [0.55, 5.573, 12.183], [8.016, 1.948, 15.95], [3.491, 7.52, 12.196], [0.031, 0.874, 18.68], [0.963, 1.887, 12.378], [4.683, 4.481, 7.064], [5.296, 10.406, 14.827], [10.428, 2.677, 13.315], [8.934, 1.962, 12.915], [9.303, 2.24, 9.923], [3.076, 2.492, 6.302], [8.274, 6.212, 11.768], [2.031, 10.03, 12.335], [6.43, 4.784, 8.947], [7.818, 7.547, 10.996], [9.149, 4.119, 7.96], [10.163, 9.842, 15.702], [2.651, 0.53, 7.837], [9.303, 10.446, 14.49], [9.586, 7.378, 6.946], [9.504, 0.503, 5.521], [8.792, 3.213, 5.52], [6.974, 1.133, 5.331], [3.386, 1.73, 11.357], [6.045, 9.573, 6.676], [4.479, 2.022, 10.197], [5.433, 1.809, 7.218], [8.686, 4.574, 6.466], [2.551, 7.469, 15.796], [1.531, 1.136, 19.164], [3.504, 5.846, 12.007], [1.196, 0.878, 8.471], [6.388, 9.413, 15.454], [10.424, 8.464, 6.048], [8.479, 10.273, 19.577], [5.086, 2.587, 20.027], [1.273, 5.1, 19.065], [8.175, 6.757, 18.398], [10.23, 1.254, 21.854], [3.382, 4.406, 19.419], [4.928, 7.985, 20.07], [1.562, 2.596, 19.908], [9.542, 6.451, 14.946], [10.144, 3.886, 19.546], [10.311, 9.3, 19.415], [6.53, 9.366, 19.558], [6.73, 5.032, 23.243], [8.871, 4.536, 15.408], [4.982, 8.984, 23.607], [6.615, 2.739, 17.938], [4.982, 7.616, 22.137], [3.327, 6.354, 17.986], [3.226, 3.782, 21.657], [6.73, 6.5, 21.848], [10.234, 3.782, 21.66], [10.23, 5.031, 23.246], [3.228, 1.253, 21.852], [8.445, 1.23, 18.076], [4.977, 3.735, 23.607], [1.483, 8.981, 23.609], [6.663, 8.06, 18.016], [10.229, 6.501, 21.852], [2.702, 0.913, 18.033], [1.482, 3.734, 23.619], [1.479, 0.924, 23.669], [8.48, 0.928, 23.668], [6.262, 0.95, 14.041], [8.477, 6.179, 23.666], [6.737, 3.78, 21.66], [4.981, 0.926, 23.661], [5.122, 5.186, 19.782], [4.981, 2.366, 22.136], [6.738, 9.03, 21.654], [4.861, 1.536, 18.312], [1.48, 7.616, 22.134], [1.479, 6.178, 23.666], [8.481, 7.618, 22.135], [1.268, 6.769, 17.828], [4.656, 10.462, 19.606], [9.986, 7.567, 18.194], [0.464, 5.52, 16.361], [8.634, 5.167, 19.665], [10.23, 10.278, 23.24], [3.216, 8.952, 19.558], [1.647, 10.357, 20.152], [9.797, 3.184, 17.674], [3.232, 6.502, 21.852], [6.733, 10.281, 23.239], [10.232, 9.03, 21.653], [8.487, 2.556, 19.907], [6.702, 4.04, 19.54], [8.094, 7.082, 16.17], [1.48, 2.369, 22.143], [8.482, 2.37, 22.141], [3.229, 10.277, 23.238], [8.485, 3.736, 23.618], [8.274, 7.863, 20.057], [7.037, 5.169, 17.754], [3.229, 5.03, 23.244], [6.734, 1.252, 21.849], [1.644, 8.959, 17.926], [4.982, 6.178, 23.669], [8.484, 8.984, 23.61], [7.189, 3.834, 16.23], [3.23, 9.029, 21.652], [6.013, 4.443, 14.874], [8.926, 1.129, 11.226], [4.162, 0.433, 15.896], [2.686, 10.093, 16.771], [5.144, 6.872, 15.926], [7.997, 1.099, 14.4], [9.361, 10.052, 17.075], [4.652, 5.44, 10.914], [4.031, 8.838, 17.421], [1.313, 10.25, 15.578], [5.212, 5.848, 14.344], [6.596, 7.966, 16.268], [6.58, 0.341, 18.082], [10.324, 3.827, 16.131], [9.885, 10.102, 11.151], [1.503, 7.723, 20.006], [9.863, 6.117, 11.186], [3.798, 5.3, 13.478], [9.308, 8.609, 9.946], [10.447, 4.205, 12.774], [3.789, 3.304, 17.928], [1.845, 8.588, 13.874]]}, "structure_after_r2SCAN": {"cell_angstrom": [10.5, 10.5, 29.0], "elements": "O Si Si Si O O O Si O O O O O O O Si O O Si Si O O Si O O Si O O Si O Si O Si O Si O O O Si O O O O O Si Si O O O Si O O O O Si O O Si O O O O O Si O Si O Si Si Si O O O O O Hf O Hf O O Hf Hf Hf Hf Hf O O O Hf O O O O Hf O Hf O O O O O O O O O O O O O Hf O Hf Hf O Hf Hf O O O O Hf Hf O O O Hf O O Hf O Hf Hf Hf O O O Hf O O O O Hf O O Al O Al O Al O O O O Al Al O Al O O O O Ce O O Ce", "tags": "111010100110101011000100100011101000011111101111011010101000010100111010111121111111212121222221221212221222122122211111211122211122221122122121111111111111111111111", "positions_angstrom": [[10.532, 8.063, 15.121], [6.188, 10.0, 10.292], [4.979, 8.157, 12.554], [6.634, 8.382, 7.588], [5.709, 2.962, 10.725], [3.826, 2.789, 8.903], [5.489, 8.925, 11.248], [9.465, 2.589, 8.356], [0.504, 2.255, 7.892], [4.54, 9.301, 13.638], [2.092, 5.289, 11.391], [0.215, 10.23, 7.85], [7.469, 0.208, 10.903], [9.564, 5.928, 6.169], [5.121, 0.568, 9.733], [0.152, 10.073, 6.214], [0.837, 6.484, 13.334], [8.568, 6.201, 13.336], [8.408, 1.641, 5.919], [4.251, 2.934, 7.364], [5.741, 6.997, 7.59], [0.418, 2.506, 14.845], [5.97, 5.375, 7.511], [7.142, 5.053, 6.447], [7.348, 4.912, 11.373], [5.689, 0.572, 6.181], [8.088, 7.968, 7.045], [10.138, 7.206, 8.479], [4.014, 7.176, 16.545], [5.878, 6.982, 13.149], [6.044, 4.534, 10.503], [8.391, 1.663, 7.554], [2.058, 0.884, 11.499], [6.766, 9.087, 9.03], [2.854, 0.858, 6.227], [1.548, 0.157, 5.555], [4.211, 0.313, 5.511], [1.401, 0.795, 10.024], [0.644, 5.417, 12.118], [8.153, 1.689, 15.873], [3.529, 7.407, 12.138], [0.138, 0.43, 18.571], [1.055, 1.727, 12.402], [4.683, 4.481, 7.064], [5.469, 10.167, 14.752], [10.52, 2.535, 13.309], [9.014, 1.864, 12.888], [9.299, 2.222, 9.917], [3.076, 2.492, 6.302], [8.383, 6.102, 11.761], [2.207, 9.915, 12.132], [6.43, 4.784, 8.947], [7.951, 7.481, 11.034], [9.149, 4.119, 7.96], [10.262, 9.623, 15.566], [2.651, 0.53, 7.837], [9.484, 10.252, 14.303], [9.586, 7.378, 6.946], [9.504, 0.503, 5.521], [8.792, 3.213, 5.52], [6.974, 1.133, 5.331], [3.433, 1.729, 11.33], [6.045, 9.573, 6.676], [4.52, 2.012, 10.171], [5.433, 1.809, 7.218], [8.686, 4.574, 6.466], [3.014, 7.804, 15.385], [1.636, 0.659, 19.063], [3.555, 5.73, 11.974], [1.196, 0.878, 8.471], [6.571, 9.146, 15.32], [10.424, 8.464, 6.048], [8.59, 9.908, 19.497], [5.122, 2.21, 19.91], [1.499, 4.607, 19.092], [8.339, 6.406, 18.292], [10.358, 0.798, 21.762], [3.532, 3.738, 19.402], [5.059, 7.589, 19.962], [1.712, 2.102, 19.822], [9.732, 6.197, 14.925], [10.27, 3.482, 19.487], [10.344, 8.902, 19.412], [6.646, 9.006, 19.488], [6.858, 4.577, 23.151], [8.982, 4.287, 15.39], [5.109, 8.529, 23.515], [6.687, 2.407, 17.827], [5.109, 7.161, 22.045], [3.331, 6.035, 17.428], [3.353, 3.327, 21.565], [6.857, 6.045, 21.756], [10.361, 3.327, 21.568], [10.357, 4.576, 23.154], [3.355, 0.798, 21.76], [8.565, 0.898, 17.969], [5.105, 3.28, 23.515], [1.61, 8.526, 23.517], [6.852, 7.735, 17.941], [10.356, 6.046, 21.76], [2.834, 0.388, 17.977], [1.61, 3.279, 23.527], [1.607, 0.469, 23.577], [8.607, 0.472, 23.576], [6.408, 0.745, 13.981], [8.604, 5.724, 23.574], [6.864, 3.325, 21.568], [5.108, 0.47, 23.569], [5.167, 4.766, 19.587], [5.108, 1.911, 22.044], [6.865, 8.574, 21.562], [4.972, 1.098, 18.131], [1.607, 7.161, 22.042], [1.606, 5.722, 23.574], [8.608, 7.163, 22.043], [1.434, 6.354, 18.004], [4.82, 10.102, 19.558], [10.135, 7.264, 18.094], [0.59, 5.254, 16.356], [8.798, 4.789, 19.544], [10.358, 9.823, 23.148], [3.387, 8.621, 19.457], [1.723, 9.894, 20.077], [9.952, 2.822, 17.612], [3.359, 6.047, 21.76], [6.86, 9.826, 23.147], [10.36, 8.575, 21.561], [8.612, 2.163, 19.808], [6.794, 3.676, 19.437], [8.276, 6.826, 16.103], [1.607, 1.914, 22.051], [8.61, 1.915, 22.049], [3.357, 9.822, 23.146], [8.613, 3.281, 23.526], [8.472, 7.479, 19.972], [7.168, 4.84, 17.661], [3.356, 4.575, 23.152], [6.861, 0.797, 21.757], [1.875, 8.476, 17.783], [5.109, 5.723, 23.577], [8.611, 8.529, 23.518], [7.27, 3.552, 16.116], [3.357, 8.574, 21.56], [6.152, 4.216, 14.728], [8.935, 1.104, 11.205], [4.362, 0.134, 15.881], [2.836, 9.628, 16.633], [5.358, 6.656, 15.767], [8.141, 0.877, 14.32], [9.381, 9.798, 16.875], [4.704, 5.386, 10.871], [4.29, 8.535, 17.393], [1.411, 10.03, 15.504], [5.371, 5.64, 14.211], [6.79, 7.731, 16.195], [6.725, -0.019, 17.986], [10.44, 3.581, 16.121], [9.907, 10.08, 11.09], [1.694, 7.255, 19.912], [9.94, 5.94, 11.139], [3.869, 5.171, 13.431], [9.286, 8.609, 9.912], [10.568, 4.062, 12.766], [3.878, 2.803, 17.775], [1.892, 8.522, 13.707]]}, "run_times": ["melt and quench of 2 cells with the learned potential PET-MAD, 64 runs (165 atoms): 2,062 to 5,563 s each on 4 vCPUs (AMD EPYC, Intel Xeon).", "r²SCAN relaxation, 128 runs (165 atoms): 349 to 7,947 s each on 16 vCPUs (AMD EPYC, Intel Xeon).", "HSE06 single point, 4 runs (165 atoms): 695 to 924 s each on 16 vCPUs (AMD EPYC)."]}